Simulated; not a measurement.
{"material": "monolayer PtTe₂ on Pt(110)", "family": "contacts to monolayer semiconductors", "design": {"channel": "1T-PtTe2", "contact": "Pt", "face": "(110)"}, "system": "monolayer PtTe₂ on Pt(110)", "channel": "PtTe₂", "contact": "Pt", "contact_structure": "fcc", "contact_face": "(110)", "method": "One unstrained sheet on a slab of the contact, relaxed in r²SCAN+rVV10 by our DFT code, with 0.1 eV of Gaussian smearing, from a structure that the learned potential PET-MAD had chosen and relaxed. The Fermi level and the electrostatic potential are from r²SCAN+rVV10 single points in our DFT code. The work of separation is from r²SCAN+rVV10 single points on the whole and its two parts, in our DFT code. The free sheet's HSE06 band edges, from our DFT code, with corrections for spin–orbit coupling and the k-mesh from r²SCAN+rVV10 in VASP 6.6.1 (our patched build), are placed by the electrostatic potential at the sheet's innermost atoms. The values are the cells' weighted mean. The sheet can shift the work function even of this contact's underside, so that is taken from a single point on each bare slab, with the contact's atoms left in place, in r²SCAN+rVV10 in our DFT code. The change in the vacuum level is counted from that bare underside too, so it includes any change that the sheet makes by moving the contact's top atoms.", "check_against_measurements": {"summary": "Against published spectra of 18 monolayers on clean conductors (such as those of Bruix et al.), hole barriers were 0.20 eV off (root mean square, and 0.64 at worst), and the change from one channel to another 0.13 eV off, while three monolayer transistors' electron barriers (Xing et al. and Liu et al.) were 0.16 to 0.63 eV under the calculated ones. The change from one contact to another is much less sure: in those spectra it was 0.23 eV off, no better than predicting no change (0.20), and in devices, mostly of thicker flakes that were calculated as one sheet, it was 0.34 eV off against 0.42, a gain that rests on one laboratory's series, with only 5 of 14 large calculated changes measured at half their size or more. One more measured contact gave no result, as its relaxation didn't settle. A later comparison, with one spectrum each of MoSSe, WSSe, PtTe₂, phosphorene, arsenene and PbI₂ (such as that of Sakano et al.), was worse: their hole barriers were 0.38 eV off (0.73 for phosphorene), and a change of channel 0.41 eV, against 0.73 for predicting none. Beyond those, only the dichalcogenides of Mo and W, PtSe₂, InSe and GaSe were compared. The other properties, the metallic compounds and most of the other contacts weren't.", "properties": {"electron barrier": {"bar": "missed, with an error of 0.23 eV in a change of contact in spectra, against 0.20 for predicting no change, though it met the bar in devices and, over all the spectra, for a change of channel", "least_change_taken_as_resolved": "0.45 eV"}, "hole barrier": {"bar": "missed, with an error of 0.23 eV in a change of contact in spectra, against 0.20 for predicting no change, though it met the bar in devices and, over all the spectra, for a change of channel", "least_change_taken_as_resolved": "0.45 eV"}}, "failed": {"a barrier's change between two contacts, against spectra": "an error in a change of 0.23 eV, against a bar of 0.40 and 0.20 for predicting no change, though it beat that against devices"}}, "limits": "This is an ideal, clean and static contact to an undoped sheet, unlike a metal that is evaporated straight onto one. The free sheet's edges are moved rigidly, which leaves out the contact's screening of the gap and the mixing of their states. Barriers read from transistors can be far lower. Only pure Fe, Co and Ni have spin, and no charge density wave is looked for, though a contact's free top layer can relax into one. A thin slab's work function and the change in its vacuum level swing with its thickness, and the sheet can settle differently on each slab. Here the two slabs' changes are 0.17 eV apart (3.2% of the work function).", "caution": "Some of these results are doubtful; see the notes after them.", "definitions": "The electron barrier is the sheet's conduction edge less the Fermi level, and the hole barrier the Fermi level less its valence edge. The spacing is between the two facing planes of atoms. The work of separation parts the two without letting either relax.", "free_sheet": {"structure": "1T", "lattice_A": [3.959, 3.959], "ionisation_energy_eV": 4.578, "electron_affinity_eV": 3.926}, "values": {"electron_barrier_eV": 1.033, "hole_barrier_eV": -0.382, "work_function_of_slab_underside_eV": 5.4, "vacuum_level_change_on_adding_sheet_eV": -0.657, "rigid_work_of_separation_J_per_m2": 2.195, "spacing_between_outer_planes_A": 2.109}, "cells": [{"contact_thickness": "6 planes", "contact_strains": [0.0086, -0.0118], "area_A2": 54.28, "weight": 0.5, "values": {"electron_barrier_eV": 1.03, "hole_barrier_eV": -0.379, "work_function_of_slab_underside_eV": 5.479, "vacuum_level_change_on_adding_sheet_eV": -0.742, "rigid_work_of_separation_J_per_m2": 2.259, "spacing_between_outer_planes_A": 2.099}, "largest_force_eV_per_A": 0.028, "structure_from_learned_potential": {"cell_A": [[3.959, 0.0, 0.0], [0.0, 13.713, 0.0], [0.0, 0.0, 26.102]], "symbols": ["Te", "Pt", "Te", "Te", "Pt", "Te", "Te", "Pt", "Te", "Te", "Pt", "Te", "Pt", "Pt", "Pt", "Pt", "Pt", "Pt", "Pt", "Pt", "Pt", "Pt", "Pt", "Pt", "Pt", "Pt", "Pt", "Pt", "Pt", "Pt", "Pt", "Pt", "Pt", "Pt", "Pt", "Pt", "Pt", "Pt", "Pt", "Pt", "Pt", "Pt"], "positions_A": [[-0.006, 0.948, 18.925], [-0.004, 3.269, 17.629], [1.983, 2.168, 15.976], [1.973, 4.368, 19.102], [1.985, 6.677, 17.639], [3.965, 5.53, 16.316], [0.007, 7.913, 18.967], [-0.006, 10.099, 17.45], [1.993, 8.749, 15.9], [1.968, 11.244, 18.844], [1.972, 13.548, 17.475], [3.953, 12.445, 16.08], [0.004, -0.009, 13.839], [-0.002, 2.676, 14.095], [0.001, 5.483, 13.822], [-0.001, 8.283, 14.043], [0.004, 10.99, 13.905], [1.982, 12.334, 12.524], [1.98, 1.389, 12.558], [1.98, 4.084, 12.596], [1.98, 6.884, 12.585], [1.98, 9.598, 12.558], [0.0, 10.97, 11.151], [0.0, 0.0, 11.151], [0.0, 2.743, 11.151], [0.0, 5.485, 11.151], [0.0, 8.228, 11.151], [1.979, 9.599, 9.702], [1.979, 12.342, 9.702], [1.979, 1.371, 9.702], [1.979, 4.114, 9.702], [1.979, 6.856, 9.702], [0.0, 8.228, 8.194], [0.0, 10.97, 8.194], [0.0, 0.0, 8.194], [0.0, 2.743, 8.194], [0.0, 5.485, 8.194], [1.979, 6.856, 7.0], [1.979, 9.599, 7.0], [1.979, 12.342, 7.0], [1.979, 1.371, 7.0], [1.979, 4.114, 7.0]]}, "structure_after_dft": {"cell_A": [[3.959, 0.0, 0.0], [0.0, 13.713, 0.0], [0.0, 0.0, 26.102]], "symbols": ["Te", "Pt", "Te", "Te", "Pt", "Te", "Te", "Pt", "Te", "Te", "Pt", "Te", "Pt", "Pt", "Pt", "Pt", "Pt", "Pt", "Pt", "Pt", "Pt", "Pt", "Pt", "Pt", "Pt", "Pt", "Pt", "Pt", "Pt", "Pt", "Pt", "Pt", "Pt", "Pt", "Pt", "Pt", "Pt", "Pt", "Pt", "Pt", "Pt", "Pt"], "positions_A": [[-0.004, 0.981, 18.832], [-0.004, 3.298, 17.531], [1.976, 2.19, 15.929], [1.975, 4.402, 19.009], [1.976, 6.717, 17.555], [3.955, 5.567, 16.268], [-0.004, 7.961, 18.873], [-0.003, 10.14, 17.358], [1.976, 8.792, 15.854], [1.976, 11.28, 18.762], [1.976, 13.576, 17.389], [3.955, 12.488, 16.008], [-0.001, -0.009, 13.784], [-0.002, 2.684, 14.073], [-0.001, 5.478, 13.79], [-0.002, 8.252, 14.019], [-0.0, 10.959, 13.911], [1.979, 12.314, 12.518], [1.979, 1.38, 12.542], [1.979, 4.08, 12.588], [1.979, 6.888, 12.57], [1.979, 9.599, 12.55], [0.0, 10.97, 11.129], [0.0, 0.0, 11.129], [0.0, 2.743, 11.129], [0.0, 5.485, 11.129], [0.0, 8.228, 11.129], [1.979, 9.599, 9.753], [1.979, 12.342, 9.753], [1.979, 1.371, 9.753], [1.979, 4.114, 9.753], [1.979, 6.856, 9.753], [0.0, 8.228, 8.249], [0.0, 10.97, 8.249], [0.0, 0.0, 8.249], [0.0, 2.743, 8.249], [0.0, 5.485, 8.249], [1.979, 6.856, 7.073], [1.979, 9.599, 7.073], [1.979, 12.342, 7.073], [1.979, 1.371, 7.073], [1.979, 4.114, 7.073]]}}, {"contact_thickness": "7 planes", "contact_strains": [0.0086, -0.0118], "area_A2": 54.28, "weight": 0.5, "values": {"electron_barrier_eV": 1.036, "hole_barrier_eV": -0.385, "work_function_of_slab_underside_eV": 5.32, "vacuum_level_change_on_adding_sheet_eV": -0.572, "rigid_work_of_separation_J_per_m2": 2.131, "spacing_between_outer_planes_A": 2.118}, "largest_force_eV_per_A": 0.021, "structure_from_learned_potential": {"cell_A": [[3.959, 0.0, 0.0], [0.0, 13.713, 0.0], [0.0, 0.0, 27.505]], "symbols": ["Te", "Pt", "Te", "Te", "Pt", "Te", "Te", "Pt", "Te", "Te", "Pt", "Te", "Pt", "Pt", "Pt", "Pt", "Pt", "Pt", "Pt", "Pt", "Pt", "Pt", "Pt", "Pt", "Pt", "Pt", "Pt", "Pt", "Pt", "Pt", "Pt", "Pt", "Pt", "Pt", "Pt", "Pt", "Pt", "Pt", "Pt", "Pt", "Pt", "Pt", "Pt", "Pt", "Pt", "Pt", "Pt"], "positions_A": [[3.965, 13.4, 20.38], [3.957, 15.587, 18.861], [5.947, 14.243, 17.317], [5.933, 16.737, 20.251], [5.938, 19.032, 18.867], [7.919, 17.922, 17.476], [3.961, 20.144, 20.317], [3.962, 22.47, 19.031], [5.948, 21.373, 17.381], [5.939, 23.57, 20.506], [5.943, 25.88, 19.048], [7.924, 24.736, 17.721], [0.0, 0.053, 15.439], [0.005, 2.758, 15.29], [0.004, 5.484, 15.229], [0.001, 8.169, 15.483], [0.003, 10.971, 15.218], [1.981, 12.374, 14.022], [1.982, 1.37, 13.994], [1.983, 4.107, 13.962], [1.982, 6.876, 13.99], [1.981, 9.568, 14.032], [0.0, 10.97, 12.532], [0.0, 0.0, 12.532], [0.0, 2.743, 12.532], [0.0, 5.485, 12.532], [0.0, 8.228, 12.532], [1.979, 9.599, 11.12], [1.979, 12.342, 11.12], [1.979, 1.371, 11.12], [1.979, 4.114, 11.12], [1.979, 6.856, 11.12], [0.0, 8.228, 9.708], [0.0, 10.97, 9.708], [0.0, 0.0, 9.708], [0.0, 2.743, 9.708], [0.0, 5.485, 9.708], [1.979, 6.856, 8.184], [1.979, 9.599, 8.184], [1.979, 12.342, 8.184], [1.979, 1.371, 8.184], [1.979, 4.114, 8.184], [0.0, 5.485, 7.0], [0.0, 8.228, 7.0], [0.0, 10.97, 7.0], [0.0, 0.0, 7.0], [0.0, 2.743, 7.0]]}, "structure_after_dft": {"cell_A": [[3.959, 0.0, 0.0], [0.0, 13.713, 0.0], [0.0, 0.0, 27.505]], "symbols": ["Te", "Pt", "Te", "Te", "Pt", "Te", "Te", "Pt", "Te", "Te", "Pt", "Te", "Pt", "Pt", "Pt", "Pt", "Pt", "Pt", "Pt", "Pt", "Pt", "Pt", "Pt", "Pt", "Pt", "Pt", "Pt", "Pt", "Pt", "Pt", "Pt", "Pt", "Pt", "Pt", "Pt", "Pt", "Pt", "Pt", "Pt", "Pt", "Pt", "Pt", "Pt", "Pt", "Pt", "Pt", "Pt"], "positions_A": [[3.959, 13.5, 20.281], [3.957, 15.664, 18.75], [5.937, 14.301, 17.252], [5.936, 16.808, 20.164], [5.936, 19.106, 18.804], [7.914, 18.01, 17.42], [3.957, 20.218, 20.256], [3.958, 22.537, 18.968], [5.938, 21.434, 17.359], [5.937, 23.648, 20.44], [5.938, 25.952, 18.979], [7.917, 24.8, 17.688], [-0.001, 0.028, 15.419], [-0.003, 2.736, 15.308], [-0.001, 5.485, 15.176], [-0.001, 8.176, 15.459], [-0.001, 10.972, 15.196], [1.978, 12.376, 13.997], [1.978, 1.37, 13.964], [1.978, 4.089, 13.948], [1.978, 6.873, 13.962], [1.979, 9.573, 14.014], [0.0, 10.97, 12.532], [0.0, 0.0, 12.532], [0.0, 2.743, 12.532], [0.0, 5.485, 12.532], [0.0, 8.228, 12.532], [1.979, 9.599, 11.136], [1.979, 12.342, 11.136], [1.979, 1.371, 11.136], [1.979, 4.114, 11.136], [1.979, 6.856, 11.136], [0.0, 8.228, 9.764], [0.0, 10.97, 9.764], [0.0, 0.0, 9.764], [0.0, 2.743, 9.764], [0.0, 5.485, 9.764], [1.979, 6.856, 8.256], [1.979, 9.599, 8.256], [1.979, 12.342, 8.256], [1.979, 1.371, 8.256], [1.979, 4.114, 8.256], [0.0, 5.485, 7.077], [0.0, 8.228, 7.077], [0.0, 10.97, 7.077], [0.0, 0.0, 7.077], [0.0, 2.743, 7.077]]}}], "notes_on_the_results": {"notes": ["in the slab's own method the sheet's valence edge lies at +0.05 eV from the Fermi level, so with 0.1 eV of smearing holes enter that band and hold the Fermi level there; the hole barrier uses HSE06's edge with its spin–orbit shift, which lies at +0.33 eV from that one", "a negative hole barrier means that there is none, and its size is overstated, by up to 0.33 eV, since in the slab's own method, which has no spin–orbit coupling, that band begins to fill so much later", "the sheet is bound by over 2 J/m², so mixed states probably fill its gap, and the barriers only say where the free sheet's edges would lie"]}, "run_times": ["starting structure from the learned potential PET-MAD, 2 runs (42 to 47 atoms): 42 to 49 s each on 16 vCPUs (AMD EPYC).", "r²SCAN+rVV10 relaxation in our DFT code, 2 runs (42 to 47 atoms): 404 to 410 s each on 16 vCPUs (AMD EPYC, Intel Xeon).", "r²SCAN+rVV10 single point in our DFT code, 2 runs (42 to 47 atoms): 154 to 271 s each on 16 vCPUs (AMD EPYC, Intel Xeon).", "r²SCAN+rVV10 single points on the whole and its two parts in our DFT code, 2 runs (42 to 47 atoms): 234 to 273 s each on 16 vCPUs (AMD EPYC, Intel Xeon).", "single point in r²SCAN+rVV10, in our DFT code, 2 runs (30 to 35 atoms): 163 to 206 s each on 8 vCPUs (AMD EPYC, Intel Xeon)."]}